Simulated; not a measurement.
{"formula": "Na6H5F", "space_group": "C2/m", "property": "spin–orbit splittings at the band edges", "method": {"name": "r²SCAN with spin–orbit coupling", "program": "dft", "known_error": "In our tests on 11 semiconductors with no atom heavier than tellurium, r²SCAN's split-off energies were typically 5% under the measured ones (in Carrier and Wei, arXiv:cond-mat/0403409), while its gaps are usually too narrow, and its spin splittings have had only one test against measurement (Sakano et al., arXiv:1205.3005)."}, "notes": ["The bands, and so the gap, were made self-consistent with spin–orbit coupling, with no atom moved.", "The crystal has an inversion, which with time reversal keeps every level twofold, so no band's spins are split.", "Coordinates of k are in the reciprocal axes of the conventional cell.", "The remaining notes are on the crystal's structure and ground state.", "The gap in r²SCAN is typically 20 to 30% too narrow, by our tests."], "structure": {"cell": {"a": 5.822, "b": 10.082, "c": 5.822, "beta": 109.52}, "sites": [["Na", "4i", 0.2544, 0, 0.7454], ["Na", "8j", 0.2467, 0.336, 0.7485], ["H", "2a", 0, 0, 0], ["H", "4g", 0, 0.3338, 0], ["H", "4h", 0, 0.1668, 0.5], ["F", "2d", 0, 0.5, 0.5]], "relaxed_in": "r²SCAN", "starting_structure": "a calculated one from the Alexandria database"}, "values": {"r²SCAN_gap_without_the_coupling_eV": 4.7, "r²SCAN_gap_with_the_coupling_eV": 4.7, "valence_top_at": "near k = (0.3, 0, 0.3)", "conduction_bottom_at": "near k = (0.65, 0, −0.52)", "valence_spin_splitting_meV": 0, "valence_spin_splitting_coefficient_α_eV_Å": 0, "conduction_spin_splitting_meV": 0, "conduction_spin_splitting_coefficient_α_eV_Å": 0}, "ground_state": {"method": "r²SCAN", "program": "dft", "energy_above_hull_meV_per_atom": 4, "magnetic_order": "none"}, "notes_on_the_results": {"notes": ["Without the coupling, neither edge is a threefold level that lies clear of the other bands, so no split-off energy is given."]}, "run_times": {"this_property": ["r²SCAN+SOC single point with band energies (12 atoms, 63 k-points, with a search for the band edges over many further k-points): 10 s on 16 vCPUs (Intel Xeon)."]}}